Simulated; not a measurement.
{"formula": "TiPd3Au4", "space_group": "Immm", "property": "Mössbauer parameters", "of": {"nucleus": "197Au"}, "method": {"name": "r²SCAN", "program": "dft", "known_error": "Those of linear gold(I) were 11 to 38% too small, and those of square-planar gold(III) up to 1.9 mm/s off, most of all where the measured one is near zero."}, "notes": ["Spin–orbit coupling is left out, which can move the gradients at and beside Au. In our tests it moved some heavy elements' by next to nothing, and Bi's in Bi₂Se₃ by over half."], "caution": "Some of these results are doubtful; see the notes after them.", "values": {"sites": {"Au1": {"isomer_shift_mm_per_s": null, "quadrupole_splitting_mm_per_s": 0.24, "Vzz_1e21_V_per_m2": 2.23, "asymmetry": 0.11, "Vzz_axis": "along c"}, "Au2": {"isomer_shift_mm_per_s": null, "quadrupole_splitting_mm_per_s": -1.11, "Vzz_1e21_V_per_m2": -10.5, "asymmetry": 0.16, "Vzz_axis": "along a"}}}, "structure": {"cell": {"a": 3.888, "b": 4.054, "c": 16.431}, "sites": [["Ti", "2a", 0, 0, 0], ["Pd", "2c", 0.5, 0.5, 0], ["Pd", "4j", 0.5, 0, 0.1157], ["Au", "4i", 0, 0, 0.2541], ["Au", "4j", 0.5, 0, 0.3812]], "relaxed_in": "r²SCAN", "starting_structure": "a guess, made by putting other elements into another crystal's structure, and relaxing or resizing it with learned potentials"}, "ground_state": {"method": "r²SCAN", "program": "dft", "energy_above_hull_meV_per_atom": 0, "magnetic_order": "none"}, "notes_on_the_results": {"notes": ["The parameters are for atoms at rest. Velocities are for the γ ray of 77.3 keV. The splitting has the sign of eQVzz, for the ground level's tabulated quadrupole moment Q of +547 mb (Stone, IAEA, INDC(NDS)-0833, 2021). A site's number counts its element's sites in the structure's order.", "At Au1 the isomer shift comes out as +0.18 mm/s.", "At Au1, a coarser mesh of k-points changes the quadrupole splitting by 0.01 mm/s.", "At Au2 the isomer shift comes out as +1.82 mm/s.", "By Löwdin's projections in the DFT code, Au1's d orbitals hold 9.77 electrons, and dxy + dx²−y² − (dxz + dyz)/2 − dz² is −0.01, with z along the axis of Vzz; Au2's d orbitals hold 9.67 electrons, and dxy + dx²−y² − (dxz + dyz)/2 − dz² is −0.03, with z along the axis of Vzz. These counts move charge from anions to cations, so they compare only between sites with like neighbours, and to about 0.03 electron. A positive imbalance makes Vzz more positive, but uneven p orbitals, which aren't counted, often outweigh it.", "The isomer shift is against a source in Pt, from the density at the nucleus by a straight line that is fitted to the measured shifts of 12 sites. It misses those by nearly a fifth of their range, so the shift isn't given as a value."]}, "run_times": {"this_property": ["r²SCAN single point with electric field gradients (8 atoms, 3,087 k-points): 3.1 min on 4 vCPUs (Intel Xeon).", "r²SCAN single point with electric field gradients on a coarser k-mesh as a check (8 atoms, 1,600 k-points): 2.0 min on 4 vCPUs (Intel Xeon).", "r²SCAN single point (8 atoms, 675 k-points): 40 s on 4 vCPUs (AMD EPYC).", "Together these used 23 vCPU-minutes."]}}